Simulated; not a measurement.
{"reaction": "Bi(NMe2)2 → Bi(NMe2) + NMe2", "what": "Loss of NMe2 from bis(dimethylamido)bismuth as a radical, in the gas", "ligands": {"NMe2": "dimethylamido"}, "about": "Each species is calculated as one uncharged molecule in vacuum, in its lowest form found, whatever its form in a real solid, liquid or vapour. Molecules are chosen to fill series, and some have never been made.", "series": ["Loss of NMe2 from M(NMe2)2 as a radical, in the gas", "Loss of X from BiX2 as a radical, in the gas", "Loss of NMe2 from Bi(NMe2)ₙ as a radical, in the gas"], "method": {"program": "The DFT code, in Gaussian basis sets, with all electrons and scalar relativity (X2C).", "structures": "Shapes, conformers and spins were searched with the learned potential OrbMol-v2. The lowest few of each spin were then relaxed in PBE0-D3(BJ), which also gave the harmonic vibrations. That used x2c-TZVPPall on C and H, and the energies' basis on other atoms.", "energies": "Single points on those structures, each with a search for lower electronic states, in x2c-TZVPPall (quadruple zeta from K on) with added diffuse functions, and with no counterpoise correction. Open shells are unrestricted, and so is a singlet where that lowers it. Each species has the spin that is lowest in ωB97M-V, which is the main method. ωB97M(2) is a double hybrid.", "CCSD(T)": "On restricted Hartree–Fock orbitals, in x2c-TZVPPall, plus MP2's change on going to x2c-QZVPPall with added diffuse functions. Hf to Hg instead have cc-pwCVTZ-PP and cc-pwCVQZ-PP, with core potentials. The valence is correlated, with any shells just under it, and the rest is frozen. It isn't extrapolated to a complete basis.", "thermal_terms": "An ideal gas at 1 bar, of rigid rotors with PBE0-D3(BJ)'s unscaled harmonic vibrations. The entropy of modes under about 100 cm⁻¹ is damped by Grimme's formula. Only one conformer counts, so entropies and free energies of floppy molecules are rough. All the methods share these terms, and the spin–orbit shift.", "charges_and_bond_orders": "Intrinsic charges and spin populations come from the DFT code's own form of intrinsic atomic orbitals, and bond orders are Wiberg–Mayer indices in similar orbitals.", "spin_orbit_coupling": "Its shift is that of self-consistent two-component PBE0, in a triple-zeta basis with spin–orbit core potentials on heavy atoms. A light degenerate radical has its first-order lowering instead, and a free F, Cl or Br atom has its hydride's shift plus that lowering (an atom's from the DFT code's built-in PBE atom)."}, "check_against_measurements": "This reaction counts as unchecked, as the check had too few cases like it. On 36 measured main-group bond enthalpies (nearly all to H, halogens or alkyls, and none of them to Ga or In), ωB97M-V is off by a mean of 10 kJ/mol (3.1%), and passes the marks that were set beforehand.", "check_of_the_search": "Of 139 random reactions that were searched again, with 2.5 times the effort and other random starts, 0 of 263 species and 2 of 32 saddles came out over 4 kJ/mol lower. The largest fall in a barrier was 41 kJ/mol (13%). The reaction enthalpies moved by a mean of 0.1 kJ/mol (0.04%). That leaves out 1 whose repeat hadn't ended.", "doubts": ["Some of these results are doubtful; see the notes after them."], "products_less_reactants": {"enthalpy_at_298_K_kJ_per_mol": {"ωB97M-V": 132.2, "PBE0-D3(BJ)": 126.6, "r²SCAN-D4": 117.8, "ωB97M(2)": 142.1, "CCSD(T)": 139.2}, "agreement": "The 5 values agree on its sign. They span 24 kJ/mol, or 18% of ωB97M-V's.", "its_parts_kJ_per_mol": {"ωB97M-V electronic energy": 187.2, "spin–orbit shift": -45.3, "PBE0-D3(BJ) zero-point energy": -11.0, "heating to 298 K": 1.2}, "PBE0-D3(BJ)_entropy_at_298_K_J_per_mol_K": 184, "ωB97M-V_Gibbs_energy_at_1_bar_kJ_per_mol": {"298 K": 77, "500 K": 39, "700 K": 1}, "D3(BJ)_dispersion's_part_of_PBE0's_value_kJ_per_mol": 14.7}, "the_broken_bond_in_PBE0-D3(BJ)": {"ligand": "NMe2", "distances_Å": {"Bi–N": 2.128}, "bond_order": 0.91, "relaxed_force_constant_N_per_m": 197, "ligand's_intrinsic_charge_e": -0.33, "ligand's_Bader_charge_e": -0.46, "electronic_energy_to_part_the_unrelaxed_fragments_kJ_per_mol": 183, "their_relaxation_afterwards_kJ_per_mol": {"the rest": -1, "the ligand": -2}}, "ceilings_on_the_rate": {"method": "A rough ceiling, as no path was searched: the equilibrium constant, times the rate at which the two products would rejoin if every collision of hard spheres 5 Å across did so, and at most kT/h. A barrier to rejoining, a change of spin or the need to line up makes the real rate lower, perhaps by powers of ten. It's the forward rate alone, in the high-pressure limit, so a small molecule at a reactor's pressure can be far slower, and a surface far faster. The rates aren't checked against measurements, and an error of 10 kJ/mol changes one 8-fold at 300 °C. The methods share their entropies, whose error can be tenfold too, and isn't in the spread.", "200 °C": {"log10_of_the_rate_per_s": {"ωB97M-V": 4.9, "PBE0-D3(BJ)": 5.6, "r²SCAN-D4": 6.5, "ωB97M(2)": 3.8, "CCSD(T)": 4.2}, "spread_across_methods_in_powers_of_ten": 2.7, "in_ωB97M-V": {"set_by": "the products' parting", "ΔH_kJ_per_mol": 130, "log10_of_the_prefactor_of_exp(−ΔH/RT)_per_s": 19.3}}, "300 °C": {"log10_of_the_rate_per_s": {"ωB97M-V": 7.5, "PBE0-D3(BJ)": 8.0, "r²SCAN-D4": 8.8, "ωB97M(2)": 6.6, "CCSD(T)": 6.8}, "spread_across_methods_in_powers_of_ten": 2.2, "in_ωB97M-V": {"set_by": "the products' parting", "ΔH_kJ_per_mol": 129, "log10_of_the_prefactor_of_exp(−ΔH/RT)_per_s": 19.2}}, "400 °C": {"log10_of_the_rate_per_s": {"ωB97M-V": 9.2, "PBE0-D3(BJ)": 9.7, "r²SCAN-D4": 10.4, "ωB97M(2)": 8.5, "CCSD(T)": 8.7}, "spread_across_methods_in_powers_of_ten": 1.9, "in_ωB97M-V": {"set_by": "the products' parting", "ΔH_kJ_per_mol": 128, "log10_of_the_prefactor_of_exp(−ΔH/RT)_per_s": 19.2}}}, "species": [{"species": "Bi(NMe2)2", "name": "bis(dimethylamido)bismuth", "formula": "C4H12BiN2", "spin": "doublet", "⟨S²⟩_in_ωB97M-V": 0.754, "starts_relaxed": {"by the learned potential": 32, "by DFT, until clearly higher": 1}, "in_PBE0-D3(BJ)": {"bonds_to_the_centre": [{"ligand": "NMe2", "count": 2, "distances_Å": {"Bi–N": 2.128}, "bond_order": 0.91, "relaxed_force_constant_N_per_m": 197, "ligand's_intrinsic_charge_e": -0.33}], "angles_degrees": {"N–Bi–N": [90]}, "centre's_charge_e": {"intrinsic": 0.65, "Bader": 0.93}, "centre's_intrinsic_spin_population": 0.85, "dipole_moment_D": 0.73, "highest_filled_level_eV": -4.76, "orbital_gap_eV": 2.59, "zero_point_energy_kJ_per_mol": 425.3, "entropy_at_298_K_J_per_mol_K": 442, "strongest_harmonic_infrared_bands_[cm⁻¹,km/mol]": [[500, 41], [970, 188], [1232, 92], [2949, 584], [3009, 223]], "atoms_Å": "Bi 0.000 0.000 0.000; C 0.316 0.937 -2.935; N 0.781 -0.035 -1.979; C 1.021 -1.328 -2.562; H 1.087 1.119 -3.696; H 0.104 1.885 -2.439; H -0.595 0.613 -3.464; H 0.134 -1.758 -3.055; H 1.365 -2.038 -1.805; H 1.809 -1.262 -3.324; C -0.102 2.789 1.259; N 0.490 2.064 0.165; C 1.834 2.491 -0.131; H 0.476 2.718 2.195; H -0.179 3.856 1.010; H -1.115 2.431 1.458; H 2.505 2.428 0.741; H 2.256 1.881 -0.931; H 1.834 3.537 -0.467"}}, {"species": "Bi(NMe2)", "name": "(dimethylamido)bismuth", "formula": "C2H6BiN", "spin": "triplet", "⟨S²⟩_in_ωB97M-V": 2.006, "spins_tried": ["singlet", "triplet"], "electronic_energies_of_other_low_spins_over_this_one_kJ_per_mol": {"broken-symmetry singlet (a mixture of spins, with ⟨S²⟩ = 0.79 in ωB97M-V)": {"ωB97M-V": 9.9, "PBE0-D3(BJ)": 15.1, "r²SCAN-D4": 15.4, "ωB97M(2)": 11.6}}, "starts_relaxed": {"by the learned potential": 34, "by DFT, until clearly higher": 2}, "in_PBE0-D3(BJ)": {"bonds_to_the_centre": [{"ligand": "NMe2", "count": 1, "distances_Å": {"Bi–N": 2.121}, "bond_order": 1.02, "relaxed_force_constant_N_per_m": 234, "ligand's_intrinsic_charge_e": -0.28}], "centre's_charge_e": {"intrinsic": 0.28, "Bader": 0.44}, "centre's_intrinsic_spin_population": 1.83, "dipole_moment_D": 0.36, "highest_filled_level_eV": -4.98, "orbital_gap_eV": 2.52, "zero_point_energy_kJ_per_mol": 211.6, "entropy_at_298_K_J_per_mol_K": 347, "strongest_harmonic_infrared_bands_[cm⁻¹,km/mol]": [[984, 85], [1235, 44], [2959, 250], [3010, 103], [3103, 30]], "atoms_Å": "Bi 0.000 0.000 0.000; C -1.149 0.791 -2.769; N -1.121 1.159 -1.379; C -2.314 1.834 -0.944; H -1.976 0.105 -3.013; H -1.271 1.684 -3.396; H -0.215 0.308 -3.062; H -2.465 2.752 -1.528; H -2.237 2.122 0.106; H -3.220 1.219 -1.061"}}, {"species": "NMe2", "name": "dimethylaminyl radical", "formula": "C2H6N", "smiles": "C[N]C", "spin": "doublet", "⟨S²⟩_in_ωB97M-V": 0.754}], "notes_on_the_results": {"doubts": ["In ωB97M-V the broken-symmetry singlet (a mixture of spins, with ⟨S²⟩ = 0.79 in ωB97M-V) of Bi(NMe2) is only 10 kJ/mol higher, which is too little to be sure of its spin."]}, "run_times": ["search over shapes, conformers and spins, with the learned potential OrbMol-v2, 3 runs (9 to 19 atoms): 11 to 87 s each on 4 vCPUs (AMD EPYC).", "PBE0-D3(BJ) relaxations and vibrations, in the DFT code (19 atoms): 427 s on 8 vCPUs (AMD EPYC).", "single points in four functionals, with PBE0's charges and bond orders, in the DFT code (19 atoms): 111 s on 8 vCPUs (AMD EPYC).", "PBE0-D3(BJ) relaxations and vibrations, in the DFT code, 2 runs (9 to 10 atoms): 16 to 605 s each on 4 vCPUs (AMD EPYC).", "single points in four functionals, with PBE0's charges and bond orders, in the DFT code, 3 runs (9 to 10 atoms): 31 to 247 s each on 4 vCPUs (AMD EPYC).", "PBE0 single points without and with spin–orbit coupling, in the DFT code (19 atoms): 48 s on 8 vCPUs (AMD EPYC).", "CCSD(T) in a triple-zeta basis, and MP2 in a quadruple-zeta one, in the DFT code (19 atoms): 1,193 s on 32 vCPUs (Intel Xeon).", "PBE0 single points without and with spin–orbit coupling, in the DFT code, 2 runs (9 to 10 atoms): 23 to 49 s each on 4 vCPUs (AMD EPYC).", "CCSD(T) in a triple-zeta basis, and MP2 in a quadruple-zeta one, in the DFT code (10 atoms): 159 s on 16 vCPUs (AMD EPYC).", "CCSD(T) in a triple-zeta basis, and MP2 in a quadruple-zeta one, in the DFT code (9 atoms): 28 s on 8 vCPUs (AMD EPYC).", "PBE0-D3(BJ) single points of the two unrelaxed fragments, in the DFT code (10 atoms): 18 s on 4 vCPUs (AMD EPYC)."]}